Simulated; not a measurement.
{"formula": "YCuS2", "space_group": "P2_12_12_1", "property": "phonon spectrum", "method": {"name": "harmonic phonons by finite displacements in r²SCAN", "program": "The DFT code for the forces and phonopy 4.13 for the interpolation, with our own scripts for the force constants and sums", "known_error": "In our tests of r²SCAN on insulators without moments, the highest optical frequency at Γ, without any longitudinal shift, was typically 1.3% from the measured one (91 crystals) and the entropy at 298 K 1.2% (62), with nine in ten within about 6 and 4%, but one soft polar mode was 30% too low."}, "notes": ["The force constants are from frozen waves at 12 distinct wavevectors, on a superlattice that is at least 12 Å across.", "The LO–TO splitting is from Born charges and ε∞ found by perturbation theory with r²SCAN.", "The sums over the modes are given whether or not the crystal survives to each temperature, and leave out anharmonicity and thermal expansion.", "An instability between the calculated wavevectors could be missed, as could a weak one to a uniform strain.", "The Debye temperature is that of a Debye spectrum with the same mean frequency, and can lie far from the usual one, which rests on the sound waves.", "The dispersion's lines are in the reciprocal axes of the conventional cell, and run from Γ up to the wave that doubles the primitive cell. A point with * is interpolated, which is least sure for the lowest branches, and can make a real mode imaginary. At ζ = 0 the longitudinal modes have their shift for that direction.", "Wavevectors q are in the reciprocal axes of the conventional cell.", "The remaining notes are on the crystal's structure and ground state.", "r²SCAN puts Cu's and Ag's filled d levels too high, so such a compound's gap is typically 0.6 to 1.1 eV too narrow, and can close."], "caution": "The crystal's structure or ground state is in some doubt; see the notes after the results.", "values": {"has_imaginary_modes": false, "highest_frequency_cm-1": 364, "optical_frequencies_at_gamma_cm-1": [54, 61, 73, 73, 76, 76, 82, 88, 95, 95, 100, 102, 104, 111, 114, 122, 132, 139, 143, 153, 163, 183, 194, 197, 205, 208, 221, 222, 224, 235, 235, 241, 242, 256, 258, 260, 268, 277, 281, 294, 303, 314, 316, 348, 364], "frequencies_at_zone_boundary_cm-1": {"q = (0, 0, 1/2)": [36, 36, 40, 40, 66, 66, 74, 74, 81, 81, 89, 89, 92, 92, 106, 106, 108, 108, 119, 119, 144, 144, 169, 169, 182, 182, 202, 202, 222, 222, 231, 231, 237, 237, 244, 244, 257, 257, 265, 265, 287, 287, 306, 306, 315, 315, 364, 364], "q = (1/2, 1/2, 0)": [54, 54, 58, 58, 82, 82, 83, 83, 87, 87, 88, 88, 102, 102, 106, 106, 106, 106, 141, 141, 162, 162, 176, 176, 193, 193, 197, 197, 213, 213, 222, 222, 235, 235, 248, 248, 261, 261, 262, 262, 287, 287, 294, 294, 327, 327, 329, 329], "q = (1/2, 1/2, 1/2)": [56, 56, 56, 56, 82, 82, 82, 82, 88, 88, 88, 88, 103, 103, 103, 103, 120, 120, 120, 120, 174, 174, 174, 174, 193, 193, 193, 193, 218, 218, 218, 218, 242, 242, 242, 242, 261, 261, 261, 261, 291, 291, 291, 291, 328, 328, 328, 328], "q = (0, 1/2, 0)": [61, 61, 70, 70, 75, 75, 79, 79, 83, 83, 87, 87, 95, 95, 100, 100, 112, 112, 124, 124, 144, 144, 173, 173, 198, 198, 210, 210, 215, 215, 226, 226, 234, 234, 244, 244, 252, 252, 260, 260, 282, 282, 305, 305, 334, 334, 342, 342], "q = (0, 1/2, 1/2)": [64, 64, 65, 65, 71, 71, 75, 75, 86, 86, 89, 89, 96, 96, 102, 102, 117, 117, 119, 119, 146, 146, 171, 171, 200, 200, 206, 206, 217, 217, 227, 227, 231, 231, 247, 247, 250, 250, 259, 259, 281, 281, 304, 304, 338, 338, 339, 339], "q = (1/2, 0, 0)": [66, 66, 71, 71, 75, 75, 79, 79, 92, 92, 95, 95, 99, 99, 102, 102, 113, 113, 141, 141, 162, 162, 182, 182, 189, 189, 213, 213, 220, 220, 227, 227, 235, 235, 251, 251, 261, 261, 272, 272, 284, 284, 290, 290, 322, 322, 330, 330], "q = (1/2, 0, 1/2)": [69, 69, 71, 71, 75, 75, 79, 79, 91, 91, 95, 95, 99, 99, 106, 106, 118, 118, 124, 124, 173, 173, 179, 179, 193, 193, 212, 212, 222, 222, 225, 225, 239, 239, 240, 240, 264, 264, 274, 274, 283, 283, 290, 290, 323, 323, 329, 329]}, "dispersion_cm-1": {"(ζ, 0, 0)": {"ζ = 0": [0, 0, 0, 54, 61, 73, 73, 76, 76, 82, 88, 95, 96, 100, 102, 104, 111, 114, 122, 132, 139, 143, 155, 163, 183, 194, 205, 208, 219, 221, 224, 235, 235, 241, 242, 256, 258, 260, 266, 277, 281, 294, 303, 309, 314, 316, 348, 364], "ζ = 1/4": [52, 56, 64, 66, 70, 72, 74, 77, 83, 88, 89, 96, 101, 104, 106, 109, 113, 117, 123, 130, 149, 161, 162, 168, 182, 184, 210, 211, 218, 220, 225, 229, 236, 244, 247, 250, 257, 260, 276, 279, 279, 288, 295, 304, 312, 322, 341, 347], "ζ = 1/2": [66, 66, 71, 71, 75, 75, 79, 79, 92, 92, 95, 95, 99, 99, 102, 102, 113, 113, 141, 141, 162, 162, 182, 182, 189, 189, 213, 213, 220, 220, 227, 227, 235, 235, 251, 251, 261, 261, 272, 272, 284, 284, 290, 290, 322, 322, 330, 330]}, "(0, ζ, 0)": {"ζ = 0": [0, 0, 0, 54, 61, 73, 74, 76, 76, 82, 88, 95, 95, 100, 102, 105, 111, 114, 122, 132, 140, 143, 153, 163, 186, 194, 197, 205, 208, 222, 224, 233, 235, 241, 242, 255, 256, 260, 268, 271, 277, 281, 294, 304, 316, 344, 348, 364], "ζ = 1/4*": [36, 44, 56, 61, 71, 74, 75, 78, 79, 82, 88, 92, 95, 96, 103, 104, 109, 110, 120, 127, 141, 147, 163, 176, 187, 194, 199, 209, 211, 224, 226, 230, 230, 235, 248, 249, 255, 256, 261, 264, 279, 289, 299, 299, 325, 342, 345, 353], "ζ = 1/2": [61, 61, 70, 70, 75, 75, 79, 79, 83, 83, 87, 87, 95, 95, 100, 100, 112, 112, 124, 124, 144, 144, 173, 173, 198, 198, 210, 210, 215, 215, 226, 226, 234, 234, 244, 244, 252, 252, 260, 260, 282, 282, 305, 305, 334, 334, 342, 342]}, "(0, 0, ζ)": {"ζ = 0": [0, 0, 0, 54, 61, 73, 73, 76, 78, 82, 88, 95, 95, 100, 103, 104, 111, 114, 122, 132, 139, 143, 153, 163, 183, 194, 197, 205, 221, 222, 224, 235, 235, 241, 242, 249, 256, 258, 260, 268, 281, 294, 303, 307, 314, 316, 364, 364], "ζ = 1/4*": [19, 21, 35, 49, 55, 72, 72, 79, 82, 82, 90, 91, 95, 97, 104, 104, 109, 115, 117, 121, 143, 144, 163, 165, 180, 190, 199, 204, 220, 223, 226, 234, 235, 240, 242, 247, 257, 258, 262, 267, 283, 292, 304, 307, 314, 316, 364, 364], "ζ = 1/2": [36, 36, 40, 40, 66, 66, 74, 74, 81, 81, 89, 89, 92, 92, 106, 106, 108, 108, 119, 119, 144, 144, 169, 169, 182, 182, 202, 202, 222, 222, 231, 231, 237, 237, 244, 244, 257, 257, 265, 265, 287, 287, 306, 306, 315, 315, 364, 364]}}, "density_of_states": {"bin_width_cm-1": 20, "percent_of_modes": [0, 1, 4, 11, 13, 9, 4, 3, 5, 5, 7, 9, 8, 5, 7, 2, 6, 2, 0]}, "mean_frequency_cm-1": 180, "mean_frequency_by_element_cm-1": {"Y": 144, "Cu": 95, "S": 240}, "debye_temperature_of_the_mean_frequency_K": 345, "widest_gap_cm-1": 0, "zero_point_energy_meV_per_atom": 33.4, "vibrational_free_energy_meV_per_atom": {"50 K": 33, "100 K": 29, "200 K": 10, "298 K": -19, "600 K": -151, "1000 K": -386}, "vibrational_entropy_J_per_K_mol_atoms": {"50 K": 3.7, "100 K": 11.3, "200 K": 24.1, "298 K": 33.0, "600 K": 49.7, "1000 K": 62.3}, "isochoric_heat_capacity_J_per_K_mol_atoms": {"50 K": 7.2, "100 K": 14.9, "200 K": 21.3, "298 K": 23.1, "600 K": 24.5, "1000 K": 24.8}, "isochoric_specific_heat_at_298_K_J_per_g_K": 0.428, "mean_on_site_force_constant_N_per_m": {"Y": 132, "Cu": 39, "S": 117}, "rms_displacement_along_one_axis_at_298_K_Å": {"Y": 0.091, "Cu": 0.131, "S": 0.09}, "rms_displacement_along_one_axis_at_0_K_Å": {"Y": 0.041, "Cu": 0.056, "S": 0.051}, "rms_displacement_by_axis_at_298_K_Å": {"Y": {"a": 0.088, "b": 0.096, "c": 0.089}, "Cu": {"a": 0.145, "b": 0.127, "c": 0.12}, "S": {"a": 0.094, "b": 0.088, "c": 0.087}}}, "structure": {"cell": {"a": 4.21, "b": 6.059, "c": 12.557}, "sites": [["Y", "4a", 0.2272, 0.1862, 0.1233], ["Cu", "4a", 0.008, 0.3111, 0.6287], ["S", "4a", 0.2266, 0.1127, 0.7767], ["S", "4a", 0.2331, 0.5241, 0.9804]], "relaxed_in": "r²SCAN", "starting_structure": "a calculated one from the Materials Cloud three-dimensional crystals database, as copied in the data set Massive Atomic Diversity"}, "ground_state": {"method": "r²SCAN", "program": "dft", "energy_above_hull_meV_per_atom": 52, "magnetic_order": "none"}, "notes_on_the_results": {"notes": ["The optical frequencies at Γ are without the shift of the longitudinal modes, which takes none above the highest.", "The zone's boundary is listed only where a wave doubles the cell. The softest mode there has 42% of its kinetic energy on Y, 34% on Cu and 24% on S.", "The spectrum has no gap wider than 6 cm⁻¹.", "The remaining notes are on the crystal's structure and ground state.", "The crystal lies 52 meV per atom above another structure of this formula, one from the Materials Project in space group Pnma."]}, "run_times": {"this_property": ["r²SCAN single point (16 atoms, 96 k-points): 49 s on 4 vCPUs (AMD EPYC).", "r²SCAN single point, 108 runs: from 11 s (16 atoms, 96 k-points) to 50 s (32 atoms, 48 k-points) on 16 vCPUs (AMD EPYC), summing to 60 min.", "r²SCAN single point, 48 runs (64 atoms, 24 k-points): 70 s to 5.8 min each on 16 vCPUs (Intel Xeon), summing to 95 min.", "r²SCAN DFPT permittivity and Born charges with their ground state (16 atoms, 72 k-points, further k-points of its own for the field's response): 63 s on 16 vCPUs (AMD EPYC).", "phonopy, phonon spectrum and thermal properties from given force constants (16 atoms): 2 s on 4 vCPUs (AMD EPYC).", "phonopy, phonon density of states from given force constants (16 atoms): 1 s on 4 vCPUs (AMD EPYC).", "phonopy, phonon dispersion from given force constants (16 atoms): 1 s on 4 vCPUs (AMD EPYC).", "Together these used 42 vCPU-hours."]}}